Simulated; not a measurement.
{"formula": "Li3Ag2Cl6", "space_group": "C2/m", "property": "band gap", "method": {"name": "HSE06, without phonons or spin–orbit coupling", "program": "dft", "known_error": "In our tests HSE06 and r²SCAN disagreed on which magnets are half-metals, as on Co₂MnSi and Co₂FeSi, and we have no test of one spin's gap against measurement."}, "notes": ["HSE06 exaggerates a metal's splitting of the spins, and can make a half-metal of one that really has no such gap, or no moments.", "The calculation keeps the crystal's symmetry, so it could miss a gap that needs orbitals or charges to order, or atoms to pair.", "The remaining notes are on the crystal's structure and ground state.", "Without a U, r²SCAN can turn an insulating oxide or halide with moments into a metal.", "r²SCAN can give a metal moments that are too large, or that the real one lacks, and can choose the wrong order."], "structure": {"cell": {"a": 6.454, "b": 11.188, "c": 6.407, "beta": 106.8}, "sites": [["Li", "2a", 0, 0, 0], ["Li", "4g", 0, 0.3367, 0], ["Ag", "4h", 0, 0.1612, 0.5], ["Cl", "4i", 0.2598, 0, 0.7796], ["Cl", "8j", 0.2231, 0.1721, 0.236]], "relaxed_in": "r²SCAN", "starting_structure": "a calculated one from the Alexandria database"}, "values": {"band_gap_eV": 0.0, "gap_of_one_spin_eV": 5.21, "sizes_of_the_largest_moments_within_atomic_spheres_μB": {"Ag": 0.21}}, "ground_state": {"method": "r²SCAN", "program": "dft", "energy_above_hull_meV_per_atom": 49, "band_gap_eV": 0.0, "magnetic_order": "ferromagnetic"}, "notes_on_the_results": {"notes": ["It is a half-metal in HSE06: the majority spin has a gap of 5.21 eV, with the Fermi level about 0.6 eV above the gap's lower edge.", "In r²SCAN it is a half-metal too."]}, "run_times": {"this_property": ["HSE06 single point with band energies (11 atoms, 80 k-points, bands at 12 k-points, spin-polarised): 66 s on 16 vCPUs (Intel Xeon).", "PBEsol+U single point (11 atoms, 18 k-points, spin-polarised): 8 s on 4 vCPUs (Intel Xeon).", "HSE06 single point (11 atoms, 80 k-points, spin-polarised): 53 s on 16 vCPUs (Intel Xeon).", "Together these used 32 vCPU-minutes."]}}